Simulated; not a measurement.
{"formula": "Sc4Rh2PdAg", "space_group": "R-3m", "property": "Bader charges", "method": {"name": "r²SCAN, with Bader's analysis of the density", "program": "our DFT code", "known_error": "In our tests on over 100 crystals, our DFT code's and VASP's mean charges of an element differed by 0.01 e in the median, and by about 0.3 e at most, in perchlorates, where our DFT code's match a calculation with all the electrons."}, "notes": ["A Bader charge is not an oxidation state: in a salt it's usually smaller, and in an alloy it also counts how the atoms share the space.", "Our own script averages the atoms' charges, and gives any maximum of the density on a bond between two like atoms of a non-metal or metalloid to those atoms.", "Electrons between the atoms, as in an electride, count as an atom's unless the density has a maximum there."], "structure": {"cell": {"a": 4.636, "c": 22.77}, "sites": [["Sc", "6c", 0, 0, 0.1228], ["Sc", "6c", 0, 0, 0.3731], ["Rh", "6c", 0, 0, 0.2503], ["Pd", "3a", 0, 0, 0], ["Ag", "3b", 0, 0, 0.5]], "relaxed_in": "r²SCAN", "starting_structure": "a calculated one from the Alexandria database"}, "values": {"mean_charges_e": {"Sc": 1.57, "Rh": -1.82, "Pd": -1.52, "Ag": -1.14}, "mean_basin_volumes_Å3": {"Sc": 10.8, "Rh": 25.9, "Pd": 23.6, "Ag": 22.9}}, "ground_state": {"method": "r²SCAN", "program": "our DFT code", "energy_above_hull_meV_per_atom": 31, "magnetic_order": "none"}, "run_times": {"this_property": ["Our DFT code, r²SCAN single point with Bader charges (8 atoms, 784 k-points): 18 s on 4 vCPUs (AMD EPYC)."]}}